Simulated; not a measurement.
{"formula": "LaNiPd", "space_group": "P-6m2", "property": "orbital make-up of the electronic states", "method": {"name": "r²SCAN, with Löwdin's projections of the states", "program": "our DFT code", "known_error": "In our tests on 61 crystals, our DFT code and VASP agreed within 0.05 eV on a centre and 1 point on a share nine times in ten, but another choice of orbitals often changes a share by 10 to 60% of itself, and typically moves a centre by 0.1 eV, or by 0.3 for an early metal's d and 0.7 for a metal's p."}, "notes": ["Our DFT code projects the states on free atoms' orbitals, made orthogonal by Löwdin's method, and our own script averages over energy, so counts and shares are approximate.", "A shell's centre is the mean energy of the middle 80% of its filled states, over all its element's atoms, and its marks are the means around their 10% and 90% points. Its count includes its share of the bonds, so a formally empty shell has one too.", "Energies are from the Fermi level, and states are counted down to −12 eV, or −17 for La 5d. A shell may have gaps between its marks, so its centre is a mean and needn't be a level. Weight in a distant band can pull a mark far out, and the centre too.", "Densities of states are of both spins, and are converged to about 5%, except beside narrow peaks and in dips. Those at the Fermi level are averaged over about 0.1 eV, so beside a steep edge they take in its tail.", "The rest of the states lies in shells that aren't named, such as most elements' outer s, or in no orbital, as between the atoms. Most metals' empty p shells aren't projected on, so their neighbours' counts and shares take in part of that weight.", "The d shell of La is wide enough to take in part of the neighbours' states, so its weight in the filled states and at the Fermi level can be too high.", "The f shell of La is empty in the free atom, so its count is mixed in from other states, and its weight in the filled states and at the Fermi level depends much on the projection."], "caution": "The crystal's structure or ground state is in some doubt; see the notes after the results.", "values": {"filled_shells": {"La 5d": {"electrons_per_atom": 2.1, "centre_eV": -2.53, "lower_mark_eV": -4.5, "upper_mark_eV": -0.7}, "La 4f": {"electrons_per_atom": 0.2, "centre_eV": -2.07, "lower_mark_eV": -3.9, "upper_mark_eV": -0.6}, "Ni 3d": {"electrons_per_atom": 8.9, "centre_eV": -1.59, "lower_mark_eV": -3.3, "upper_mark_eV": -0.9}, "Pd 4d": {"electrons_per_atom": 9.3, "centre_eV": -3.54, "lower_mark_eV": -4.3, "upper_mark_eV": -1.8}}, "states_at_the_fermi_level_per_eV_per_atom": 0.96, "mean_states_per_eV_per_atom_in_ranges_from_the_fermi_level": {"−1.5 to 0 eV": 1.43, "−0.3 to 0 eV": 0.59, "0 to 0.3 eV": 0.82, "0 to 1.5 eV": 0.84}, "shares_at_the_fermi_level_percent": {"Ni 3d": 44, "La 5d": 23, "Pd 4d": 16, "La 4f": 2, "the rest": 15}, "states_at_the_fermi_level_per_eV_per_atom_of_its_element": {"La 5d": 0.66, "La 4f": 0.055, "Ni 3d": 1.27, "Pd 4d": 0.48}}, "structure": {"cell": {"a": 4.266, "c": 4}, "sites": [["La", "1a", 0, 0, 0], ["Ni", "1d", "1/3", "2/3", 0.5], ["Pd", "1f", "2/3", "1/3", 0.5]], "relaxed_in": "r²SCAN", "starting_structure": "a calculated one from the Alexandria database"}, "ground_state": {"method": "r²SCAN", "program": "our DFT code", "energy_above_hull_meV_per_atom": 99, "magnetic_order": "antiferromagnetic", "kind_of_order_is_decided_in_this_method": false}, "notes_on_the_results": {"notes": ["Within 1.5 eV of the Fermi level the density of states, per eV and atom and averaged over about 0.1 eV, is highest (3.57) at −1.25 eV. It stays above half of that from −1.93 to −0.93 eV, which reaches beyond those 1.5 eV. Within 1.5 eV of the Fermi level it is lowest (0.24) at −0.60 eV.", "The remaining notes are on the crystal's structure and ground state.", "The magnetic order is undecided, since the lowest states are too close to rank with confidence. DFT often gives a metal weak moments that the real one lacks, so this one's may not be real."]}, "run_times": {"this_property": ["Our DFT code, r²SCAN single point with density of states, 2 runs (6 atoms, 2,592-point k-mesh for the density of states, spin-polarised): 29 s (500 k-points) and 57 s (1,575 k-points) on 16 vCPUs (Intel Xeon)."]}}